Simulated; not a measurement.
{"formula": "Ba2As3", "space_group": "P2_1/c", "property": "refractive index and optical absorption", "method": {"name": "r²SCAN+rVV10 by independent particles, moved to HSE06's gap, without excitons, local fields, phonons or spin–orbit coupling", "program": "dft", "known_error": "In our tests on 54 crystals with direct gaps over 1.2 eV, it missed the refractive index measured below the gap by 3% on average, while Abbe numbers were about a quarter too high, and absorption near the edge was often only half the measured."}, "notes": ["Local fields, which are strong in a molecule or a molecular ion, would lower the index most along its bonds, and can halve the birefringence.", "The onsets share the error of HSE06's gap. In our tests on 150 semiconductors to which it gave 1 to 4 eV, HSE06 missed the measured gap by 0.3 eV on average, and was up to about 1 eV too narrow in ionic ones."], "caution": "The crystal's structure or ground state is in some doubt; see the notes after the results.", "values": {"refractive_index_at_long_wavelengths": 3.28, "electronic_permittivity": 10.8, "refractive_index_at_589_nm": 3.77, "refractive_index_at_589_nm_by_polarisation": {"at 32° from c": 3.58, "at 33° from a": 3.64, "along b": 4.06}, "birefringence_at_long_wavelengths": 0.279, "birefringence_at_589_nm": 0.477, "abbe_number": null, "onset_of_direct_absorption_at_1_per_μm_eV": 1.43, "onset_above_band_gap_eV": 0.24, "onset_of_direct_absorption_at_10_per_μm_eV": 1.61, "direct_absorption_at_589_nm_per_μm": 22, "efficiency_of_an_ideal_solar_cell_0.5_μm_thick_by_direct_absorption_percent": 26.2}, "structure": {"cell": {"a": 6.57, "b": 12.614, "c": 14.862, "beta": 90.57}, "sites": [["Ba", "4e", 0.043, 0.2302, 0.2325], ["Ba", "4e", 0.2461, 0.6244, 0.01], ["Ba", "4e", 0.2543, 0.124, 0.9862], ["Ba", "4e", 0.4563, 0.5222, 0.239], ["As", "4e", 0.0251, 0.5128, 0.8284], ["As", "4e", 0.1178, 0.5518, 0.6701], ["As", "4e", 0.2387, 0.113, 0.4157], ["As", "4e", 0.266, 0.6358, 0.4248], ["As", "4e", 0.3949, 0.7037, 0.6785], ["As", "4e", 0.481, 0.7369, 0.8392]], "relaxed_in": "r²SCAN+rVV10", "starting_structure": "a guess, made by putting other elements into another crystal's structure, and relaxing or resizing it with learned potentials"}, "ground_state": {"method": "r²SCAN+rVV10", "program": "dft", "energy_above_hull_meV_per_atom": 7, "magnetic_order": "none"}, "notes_on_the_results": {"notes": ["Every transition is moved up by 0.40 eV, which makes the least direct gap 1.28 eV, as in HSE06. The band gap in HSE06 is 1.19 eV, and without phonons nothing is absorbed between the two.", "The transition across r²SCAN+rVV10's least direct gap, at Γ, is weak: its Kane energy 2|p|²/m is 0.03 eV, as a mean over polarisations. The first transition at that point whose mean Kane energy is 1 eV or more lies 1.00 eV higher.", "The polarisations' onsets lie close together: their spread, from where one reaches 1 per μm to where all do, is 0.08 eV.", "Up to 8 eV, the mean ε₂, smoothed by 0.1 eV, has a peak of 11 at 2.6 eV.", "Light of 589 nm lies above the direct gap, so the index there is the real part of a complex one, which we haven't tested and which can change fast with the wavelength. The mean index doesn't rise from 656 nm to 486, where it is 3.90 and 3.59, so it has no Abbe number.", "Sunlight (AM1.5G) offers 40.5 mA/cm² above the band gap of 1.19 eV, of which a film 500 nm thick on a mirror, with no reflection at its front, absorbs 32.0 by direct transitions. With only the radiative loss of a perfect absorber with that gap, a film's efficiency would be 26.2%.", "The remaining notes are on the crystal's structure and ground state.", "Learned potentials relaxed some other structures of this formula and put them higher, and DFT didn't calculate them, so one may still be lower.", "At its size, the gap in r²SCAN+rVV10 is typically 20 to 40% too narrow, by our tests, and can be under half the real one."]}, "run_times": {"this_property": ["HSE06 single point with band energies (40 atoms, 4 k-points, bands at 8 k-points): 2.3 min on 32 vCPUs (Intel Xeon).", "r²SCAN+rVV10 single point with independent-particle optics (40 atoms, 36 k-points, 18-point k-mesh for the optics, 553 bands, k·p interpolation between the k-points): 4.6 min on 16 vCPUs (Intel Xeon).", "r²SCAN+rVV10 single point with independent-particle optics (40 atoms, 36 k-points, 1 k-point for the optics, 143 empty bands): 70 s on 16 vCPUs (AMD EPYC).", "Together these used 2.8 vCPU-hours."]}}